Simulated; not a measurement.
{"formula": "Mg2Ag5Ga4", "space_group": "Immm", "property": "orbital make-up of the electronic states", "method": {"name": "r²SCAN, with Löwdin's projections of the states", "program": "our DFT code", "known_error": "In our tests on 61 crystals, our DFT code and VASP agreed within 0.05 eV on a centre and 1 point on a share nine times in ten, but another choice of orbitals often changes a share by 10 to 60% of itself, and typically moves a centre by 0.1 eV, or by 0.3 for an early metal's d and 0.7 for a metal's p."}, "notes": ["Our DFT code projects the states on free atoms' orbitals, made orthogonal by Löwdin's method, and our own script averages over energy, so counts and shares are approximate.", "A shell's centre is the mean energy of the middle 80% of its filled states, over all its element's atoms, and its marks are the means around their 10% and 90% points. Its count includes its share of the bonds, so a formally empty shell has one too.", "Energies are from the Fermi level, and states are counted down to −12 eV, or −17 for Ga 4s and Ga 4p. A shell may have gaps between its marks, so its centre is a mean and needn't be a level. Weight in a distant band can pull a mark far out, and the centre too.", "Densities of states are of both spins, and are converged to about 5%, except beside narrow peaks and in dips. Those at the Fermi level are averaged over about 0.1 eV, so beside a steep edge they take in its tail.", "The rest of the states lies in shells that aren't named, such as most elements' outer s, or in no orbital, as between the atoms. Most metals' empty p shells aren't projected on, so their neighbours' counts and shares take in part of that weight."], "structure": {"cell": {"a": 5.44, "b": 8.533, "c": 8.86}, "sites": [["Mg", "4i", 0, 0, 0.254], ["Ag", "2b", 0, 0.5, 0.5], ["Ag", "8n", 0.2514, 0.3058, 0], ["Ga", "8l", 0, 0.3361, 0.2542]], "relaxed_in": "r²SCAN", "starting_structure": "a calculated one from the Alexandria database"}, "values": {"filled_shells": {"Ag 4d": {"electrons_per_atom": 9.8, "centre_eV": -5.34, "lower_mark_eV": -6.5, "upper_mark_eV": -4.1}, "Ga 4s": {"electrons_per_atom": 1.4, "centre_eV": -6.61, "lower_mark_eV": -9.4, "upper_mark_eV": -1.7}, "Ga 4p": {"electrons_per_atom": 2.7, "centre_eV": -3.4, "lower_mark_eV": -7.3, "upper_mark_eV": -0.7}}, "states_at_the_fermi_level_per_eV_per_atom": 0.28, "mean_states_per_eV_per_atom_in_ranges_from_the_fermi_level": {"−1.5 to 0 eV": 0.3, "−0.3 to 0 eV": 0.27, "0 to 0.3 eV": 0.25, "0 to 1.5 eV": 0.29}, "shares_at_the_fermi_level_percent": {"Ga 4p": 44, "Ga 4s": 13, "Ag 4d": 8, "the rest": 34}, "states_at_the_fermi_level_per_eV_per_atom_of_its_element": {"Ag 4d": 0.048, "Ga 4s": 0.1, "Ga 4p": 0.34}}, "ground_state": {"method": "r²SCAN", "program": "our DFT code", "energy_above_hull_meV_per_atom": 82, "magnetic_order": "none"}, "notes_on_the_results": {"notes": ["Within 1.5 eV of the Fermi level the density of states, per eV and atom and averaged over about 0.1 eV, is highest (0.33) at +1.35 eV. Within 1.5 eV of the Fermi level it is lowest (0.24) at +0.20 eV.", "The remaining notes are on the crystal's structure and ground state.", "The crystal's relaxation began in space group C2/m with 11 atoms in the primitive cell, and ended within 0.03 Å of the higher symmetry of space group Immm."]}, "run_times": {"this_property": ["Our DFT code, r²SCAN single point with density of states (11 atoms, 8×8×8 k-mesh, 14×14×14 k-mesh for the density of states): 57 s on 16 vCPUs (Intel Xeon)."]}}